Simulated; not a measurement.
{"formula": "Sr2Pd3P3", "space_group": "Immm", "property": "surface energy and work function", "of": {"face": "(1 0 0)", "termination": "Sr2Pd3P3, with Sr2Pd3P3 at 2.10 Å beneath it as cut"}, "method": {"name": "r²SCAN on a slab", "program": "dft", "known_error": "In our r²SCAN tests, work functions were 0.2 eV too low on average and up to 0.7 (37 faces of 16 crystals), and five elements' mean surface energies within 21% of measurement; compounds' are untested."}, "notes": ["The surface stress is rough: in our test on one face of a metal, it went from 0.8 to 1.9 N/m with the mesh and the thickness.", "The cut breaks 16.5 Sr–P (3.18 to 3.20 Å), 11.0 Sr–Pd (3.25 to 3.28 Å), 8.2 Pd–P (2.43 to 2.51 Å) and 5.5 Pd–Pd (2.99 Å) bonds per nm², for the two new faces together.", "The slab is bare and stoichiometric. A learned potential (PET-OMat) chose its cut and starting positions, from which r²SCAN relaxed it. A reconstruction may have been missed, and no other thickness was tried.", "The remaining notes are on the crystal's structure and ground state.", "A measured crystal that otherwise matches it is reported with a distortion to a lower symmetry, which the calculated one lacks."], "values": {"surface_energy_J_per_m2": 1.13, "work_function_eV": 3.58, "tensile_surface_stress_averaged_over_directions_N_per_m": 0.8, "outer_atoms_move_out_from_slab_middle_A": {"Sr": -0.01, "Pd": {"least": -0.21, "greatest": 0.18}, "P": {"least": -0.04, "greatest": 0.06}}}, "structure": {"cell": {"a": 4.201, "b": 4.242, "c": 34.35}, "sites": [["Sr", "4i", 0, 0, 0.1775], ["Sr", "4j", 0.5, 0, 0.0727], ["Pd", "2a", 0, 0, 0], ["Pd", "2c", 0.5, 0.5, 0], ["Pd", "4j", 0.5, 0, 0.2508], ["Pd", "4j", 0.5, 0, 0.3899], ["P", "4i", 0, 0, 0.2887], ["P", "4i", 0, 0, 0.3544], ["P", "4j", 0.5, 0, 0.46]], "relaxed_in": "r²SCAN", "starting_structure": "a calculated one from the Materials Project", "slab": {"atoms": 80, "thickness_A": 10.5, "surface_cell": {"a": 4.24, "b": 34.35, "gamma": 90.0}}}, "ground_state": {"method": "r²SCAN", "program": "dft", "energy_above_hull_meV_per_atom": 0, "magnetic_order": "none"}, "run_times": {"this_property": ["The learned potential PET-OMat, first guess at the structure, which DFT may not use (16 atoms): 10 s on 4 vCPUs (AMD EPYC).", "The learned potential PET-OMat, screening and relaxations of candidate slabs, 3 runs (at most 112 atoms): from 39 s (1 face) to 4.3 min (15 faces) on 16 vCPUs (AMD EPYC), summing to 5.8 min.", "r²SCAN relaxation in a fixed cell, 3 runs (cell with vacuum): from 2.2 min (64 atoms, 14 k-points, 8 steps) to 4.3 min (80 atoms, 18 k-points, 7 steps) on 16 vCPUs (AMD EPYC), summing to 10 min.", "r²SCAN single point, 6 runs: from 67 s (16 atoms, 806 k-points) to 2.7 min (80 atoms, 26 k-points, cell with vacuum) on 16 vCPUs (AMD EPYC), summing to 12 min.", "Together these used 7.5 vCPU-hours.", "These runs were for 3 cuts of its faces together."]}}